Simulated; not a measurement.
{"material": "amorphous Sb₅₃Ge₇Se₂₇Te₁₃", "family": "selector and phase-change alloys", "design": {"base": "Sb", "second": "Se", "second_percent": 27, "third": "Te", "third_percent": 13, "fourth": "Ge", "fourth_percent": 7}, "nominal_atomic_percent": {"Ge": 7.0, "Sb": 53.0, "Se": 27.0, "Te": 13.0}, "method": "One cell of this glass, which learned potentials quenched from the melt and DFT then relaxed. One cell's values scatter about the glass's. The melts were cooled under a load, which was chosen to bring six trial glasses near their measured densities. So fast a quench leaves more disorder than a real glass has, and the composition may really crystallise or unmix. VASP then calculated the cells in r²SCAN+rVV10 at one k-point, without spin. A cell counts as relaxed if no force is over 0.15 eV/Å. A learned potential proposes how the ions follow a strain or a field, and directions in which it slides are pinned. That can leave one cell's modulus a fifth too high. The moduli are Voigt's averages, an upper bound. Neighbours are counted within 0.4 Å of the sum of their covalent radii but not across four-membered rings, and their means are over the atoms. The mean bond length averages each kind of bond's median. The formation energy is from the elements' crystals and molecules, whose runs had their own cutoff and k-meshes, with no correction. The electrons' responses are plain r²SCAN's. The spectrum is of independent electrons on a finer mesh, with the empty bands raised by HSE06's shift. Tauc's line is fitted where α is 100,000 to 400,000 per cm. The index is at 1550 nm, from that spectrum alone. The index leaves out the defects' absorption, below the Tauc gap or under 0.25 eV in r²SCAN. A nearly gapless cell's index can be a fifth from the others'.", "check_against_measurements": {"summary": "Against measurements on chalcogenide films and glasses, this method's mean error, and its root-mean-square error in a change, were: density 3% low and 4% (32 cases, and 1 with no value); Young's modulus 14% low and 20% (32 cases); index 7% high and 11% (18 cases); dielectric constant κ 4% high and 24% (8 cases, and 2 with no value); Tauc gap 22% low and 29% (27 cases). Over amorphous materials of all sorts, they were 1% high and 2% for 50 bond lengths, and 1% high and 13% for 53 coordination numbers. Between like materials the Tauc gap did no better than predicting no change. There were too few cases to judge dielectric constant κ. No formation energy or thermal conductivity was compared.", "properties": {"density": {"bar": "met", "least_change_taken_as_resolved": "10%"}, "Young's modulus": {"bar": "missed, with an error in a change of 20%, against a bar of 13% and 44% for predicting no change", "least_change_taken_as_resolved": "22%"}, "refractive index": {"bar": "missed, with an error in a change of 11%, against a bar of 3.5% and 22% for predicting no change", "least_change_taken_as_resolved": "13%"}, "mean bond length": {"bar": "missed, with an error in a change of 2.7% among films, against a bar of 2% and 22% for predicting no change", "least_change_taken_as_resolved": "4%"}, "mean coordination number": {"bar": "missed, with an error in a change of 13% (15% among films), against a bar of 10% and 69% for predicting no change", "least_change_taken_as_resolved": "17%"}}, "failed": {"Tauc gap, between like materials": "an error in a change of 29%, against a bar of 9% and 24% for predicting no change"}}, "atoms_in_the_cell": {"Ge": 7, "Sb": 52, "Se": 27, "Te": 13}, "density_g_per_cm3": 5.736, "mean_coordination": 2.889, "mean_bond_length_angstrom": 2.775, "formation_energy_ev_per_atom": -0.029, "refractive_index": 5.203, "tauc_gap_ev": 0.478, "electronic_dielectric_constant": 21.837, "hse06_gap_between_levels_at_gamma_ev": 0.861, "failures": ["It gave no elastic constants. They came out unstable, which this method's noise can cause."], "structure_from_the_learned_potential": {"cubic_cell_side_angstrom": 14.37, "positions_angstrom": {"Ge": [[9.987, 11.665, 6.258], [3.022, 11.518, 11.015], [4.535, 9.936, 1.343], [12.514, 11.987, 6.369], [3.765, 13.308, 3.94], [11.93, 2.74, 8.711], [0.533, 5.699, 9.795]], "Sb": [[4.712, 2.624, 3.887], [2.438, 6.329, 1.39], [13.503, 1.026, 13.959], [9.843, 2.086, 12.108], [1.517, 1.268, 9.953], [0.288, 3.513, 0.735], [11.898, 0.917, 3.531], [2.031, 4.956, 3.962], [8.744, 4.048, 3.021], [7.656, 7.902, 11.987], [5.193, 13.088, 11.087], [3.129, 1.099, 2.039], [11.715, 8.996, 4.231], [5.428, 2.555, 9.875], [4.837, 9.478, 5.758], [0.6, 10.335, 14.136], [4.212, 6.015, 12.032], [7.605, 3.451, 13.361], [1.65, 9.607, 3.805], [0.499, 12.078, 11.773], [10.786, 6.061, 7.158], [12.74, 4.049, 6.464], [12.526, 5.091, 12.611], [8.623, 10.609, 12.183], [8.194, 10.671, 0.596], [6.668, 6.742, 8.41], [6.637, 4.858, 11.016], [9.892, 6.883, 1.124], [11.309, 9.792, 12.585], [4.943, 5.307, 0.372], [5.643, 1.385, 13.026], [12.039, 8.676, 7.105], [4.673, 3.616, 7.254], [13.466, 0.119, 6.688], [7.943, 1.662, 8.739], [6.263, 14.23, 1.118], [9.043, 13.773, 0.306], [0.978, 5.138, 7.171], [9.225, 10.392, 4.106], [9.745, 10.019, 8.307], [7.921, 0.105, 4.335], [12.597, 11.826, 1.343], [7.387, 6.014, 4.623], [1.643, 7.786, 12.942], [5.356, 8.765, 10.42], [0.84, 2.417, 3.306], [4.513, 12.018, 7.281], [3.486, 2.913, 14.141], [0.428, 10.863, 7.633], [13.795, 6.277, 3.932], [9.674, 3.792, 9.764], [10.173, 12.925, 2.859]], "Se": [[0.065, 8.233, 2.242], [6.699, 2.609, 2.196], [10.962, 9.32, 0.85], [3.991, 6.018, 7.814], [12.529, 6.019, 10.156], [2.403, 11.321, 1.396], [5.858, 11.898, 14.247], [13.498, 2.4, 10.545], [8.185, 13.231, 6.578], [10.079, 6.055, 13.012], [4.207, 14.332, 9.047], [10.002, 6.436, 4.618], [3.944, 9.738, 12.386], [3.676, 7.927, 3.096], [9.034, 7.455, 9.811], [0.231, 13.515, 8.923], [7.212, 8.748, 6.582], [1.471, 7.886, 10.217], [13.33, 11.183, 4.214], [11.22, 0.611, 7.856], [13.53, 7.22, 13.622], [5.192, 0.486, 5.372], [3.01, 10.439, 8.804], [7.571, 4.719, 6.926], [11.487, 11.409, 9.713], [2.282, 12.54, 5.709], [13.973, 14.04, 1.819]], "Te": [[8.562, 14.244, 10.88], [12.368, 4.624, 2.025], [6.611, 11.204, 9.392], [10.66, 1.733, 1.047], [1.949, 2.438, 7.198], [1.95, 4.224, 11.537], [1.735, 0.11, 12.934], [0.925, 8.236, 6.351], [5.62, 11.225, 3.616], [9.668, 2.317, 5.122], [11.793, 12.603, 13.059], [13.525, 9.694, 9.962], [7.198, 7.92, 1.174]]}}, "structure_relaxed_by_dft": {"cubic_cell_side_angstrom": 14.546, "positions_angstrom": {"Ge": [[10.092, 11.939, 6.338], [3.111, 11.698, 11.154], [4.567, 10.227, 1.166], [12.655, 12.154, 6.458], [3.887, 13.497, 4.028], [12.042, 2.695, 8.892], [0.452, 5.677, 10.132]], "Sb": [[4.937, 2.7, 3.724], [2.477, 6.271, 1.418], [13.605, 1.103, 14.294], [9.836, 1.751, 12.255], [1.462, 1.281, 10.065], [0.353, 3.542, 0.896], [11.862, 0.786, 3.496], [2.2, 5.046, 4.011], [8.903, 4.08, 3.119], [7.692, 8.114, 12.116], [5.319, 13.253, 10.999], [3.179, 1.093, 2.065], [11.728, 9.169, 4.221], [5.517, 2.501, 9.84], [5.072, 9.407, 5.847], [0.583, 10.541, 14.192], [4.247, 6.006, 12.251], [7.694, 3.36, 13.406], [1.791, 9.73, 3.747], [0.563, 12.295, 11.856], [10.881, 6.198, 7.334], [12.805, 4.114, 6.709], [12.633, 5.366, 12.98], [8.484, 10.883, 12.107], [7.97, 10.914, 0.36], [6.977, 6.86, 8.577], [6.572, 4.836, 11.104], [10.533, 7.288, 1.303], [11.258, 10.201, 12.286], [5.008, 5.246, 0.434], [5.728, 1.261, 13.243], [12.173, 8.811, 7.059], [4.845, 3.824, 7.319], [13.702, 0.148, 6.725], [8.107, 1.798, 8.712], [6.254, 14.279, 1.138], [8.985, 13.687, 0.266], [0.815, 5.21, 7.49], [9.201, 10.592, 4.243], [9.882, 10.136, 8.309], [7.877, 0.081, 4.491], [12.64, 11.941, 1.293], [7.485, 6.108, 4.623], [1.547, 7.949, 13.125], [5.307, 8.72, 10.504], [1.001, 2.462, 3.447], [4.574, 12.078, 7.272], [3.576, 2.826, 14.302], [0.607, 11.019, 7.612], [14.132, 6.39, 4.075], [9.838, 3.695, 10.102], [10.211, 12.98, 2.774]], "Se": [[0.092, 8.335, 2.349], [7.019, 2.435, 2.204], [10.666, 9.815, 0.533], [4.175, 6.117, 8.169], [12.641, 6.078, 10.442], [2.377, 11.509, 1.26], [5.554, 12.183, 14.245], [13.68, 2.515, 10.659], [8.197, 13.422, 6.768], [10.183, 6.138, 13.478], [4.149, 14.414, 9.01], [10.119, 6.412, 4.813], [3.965, 9.795, 12.47], [3.746, 8.0, 2.991], [9.207, 7.461, 10.103], [0.223, 13.754, 8.961], [7.627, 8.806, 6.428], [1.501, 7.904, 10.443], [13.369, 11.291, 4.249], [11.453, 0.567, 7.96], [13.532, 7.646, 13.728], [5.352, 0.649, 5.451], [2.987, 10.624, 8.91], [7.704, 4.742, 7.216], [11.741, 11.505, 9.809], [2.312, 12.852, 5.761], [14.072, 14.18, 1.884]], "Te": [[8.656, 14.298, 10.64], [12.695, 4.726, 2.252], [6.517, 11.132, 9.324], [10.872, 1.838, 1.144], [1.997, 2.643, 7.408], [1.896, 4.277, 11.87], [1.686, 0.119, 13.122], [1.427, 8.528, 6.389], [5.55, 11.299, 3.671], [9.662, 2.246, 5.204], [11.944, 12.871, 13.185], [13.838, 9.786, 9.958], [7.779, 7.446, 1.959]]}}, "run_times": ["melt and quench on a learned NEP in LAMMPS, and an anneal on PET-MAD-S 1.6, 6 runs (99 to 101 atoms): 990 to 1,607 s each on 4 vCPUs (AMD EPYC).", "r²SCAN+rVV10 relaxation in VASP, 6 runs (99 to 101 atoms): 497 to 2,903 s each on 16 vCPUs (AMD EPYC, Intel Xeon).", "r²SCAN response to a field in VASP (99 atoms): 8,650 s on 16 vCPUs (AMD EPYC).", "r²SCAN+rVV10 force constants in VASP (99 atoms): 626 s on 16 vCPUs (AMD EPYC).", "r²SCAN+rVV10 elastic constants in VASP, with no result: 3,734 s on 16 vCPUs (AMD EPYC).", "HSE06 levels in VASP, 4 runs (99 to 101 atoms): 195 to 265 s each on 16 vCPUs (AMD EPYC, Intel Xeon).", "r²SCAN optical spectrum in VASP, 4 runs (99 to 101 atoms): 574 to 934 s each on 16 vCPUs (AMD EPYC).", "r²SCAN response to a field in VASP, with no result, 3 runs: 127 to 11,694 s each on 16 vCPUs (AMD EPYC).", "r²SCAN+rVV10 elastic constants in VASP, 5 runs (99 to 101 atoms): 1,058 to 1,572 s each on 16 vCPUs (AMD EPYC)."]}